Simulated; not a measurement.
{"molecule": "RuI4", "what": "How ruthenium tetraiodide ionises, takes up an electron and breaks into ions, in the gas", "formula": "I4Ru", "about": "Each species is calculated as one molecule in vacuum, in its lowest form found. Molecules are chosen to fill series, and some have never been made.", "series": ["The ions of MI4, in the gas", "The ions of RuX4, in the gas", "The ions of RuIₙ, in the gas", "Ions by the loss of I from MI4, in the gas", "Ions by the loss of X from RuX4, in the gas", "Ions by the loss of I from RuIₙ, in the gas"], "method": {"program": "PySCF 2.15.1, with density fitting. Our own code converges most of its orbitals, by direct minimisation, moves the atoms, and does some of its sums in a faster order.", "structures": "Relaxed in ωB97X-D3(BJ) and def2-TZVP (def2-SVP on C and H past 12 atoms), with core potentials beyond Kr, and with diffuse s and p functions for an anion. Differences of its forces gave the harmonic vibrations. Hirshfeld's charges and spins rest on spherical, spin-restricted Hartree–Fock atoms in their ground configurations, with fractional fillings.", "search": "A neutral's shapes, conformers and spins were searched with the learned potential OrbMol-v2, and then with DFT. Each ion was relaxed in its likely spins, first in def2-SVP, from the neutral's structure, from forms that the potential proposed and, with up to 8 atoms, from stretched and bent ones. It's the lowest form that any start reached, even if its bonds changed. Other isomers weren't searched for, and may lie lower. For RuI3⁺, a low form with other bonds that the search had passed over was then tried in ωB97M-V. Whatever its spin, such a further form is given only if, with the shared terms, it's over 0.05 eV below the first in ωB97M-V, and below it in another functional too.", "energies": "Differences of single points on those structures, with all electrons and scalar relativity (X2C), in x2c-TZVPPall with diffuse s, p and d functions (on H, x2c-TZVPall with a diffuse s). Each electronic state is the lowest found in ωB97X-D3(BJ), and the other methods start from it. Open shells are unrestricted, and so is a singlet where that was found to lower it. The main method is ωB97M-V, whose VV10 term is added after convergence, and B2GP-PLYP is a double hybrid. Each species has the spin that is lowest in ωB97M-V, unless all three other functionals put another lower. PBE0, and r²SCAN more so, tend to spread a hole or an extra electron too widely, which makes such ions too stable. An anion counts only if it holds its electron, in ωB97M-V and at its own structure, since the energy of one that doesn't depends on the basis.", "CCSD(T)": "On BHandHLYP's determinant of the same state, in x2c-QZVPPall with diffuse s to f functions (on H, x2c-TZVPPall with diffuse s and p). The empty orbitals are cut to the natural ones with fillings over about 10⁻⁴, and MP2 adds the rest. The valence is correlated, with the outer core of groups 1 to 12 and the filled d shell of groups 13 and 14. It isn't extrapolated to a complete basis.", "shared_terms": "Every method's value includes the same spin–orbit shift, from two-component X2C with Boettger's screening, in a split-valence basis, with 30% exact and 70% non-collinear Slater exchange, whose spin part is scaled where a transition metal's spin would otherwise change. In tests that scaling itself lowered a state by up to 0.14 eV (2% of an ionisation energy), and which states had it isn't recorded. The shift can also miss much of a degenerate level's lowering, which matters most in small radicals of heavy metals. Adiabatic values and thresholds are for 0 K, with the same unscaled zero-point energies. Vertical ones have none. An affinity is positive where the anion lies below the neutral.", "neutrals_whose_search_was_refined_in_PBE0-D3(BJ)_in_dft": ["RuI4", "RuI3"]}, "checks_against_measurements": ["On 24 measured vertical ionisation energies of transition metals' compounds (d⁰ and d¹⁰ halides and oxides, metallocenes and two carbonyls), ωB97M-V is off by a mean of 0.22 eV (2.3%), which passes the limit of 5% that was set beforehand, as do its trends. It had no case like this one, so this counts as unchecked.", "On 23 measured adiabatic ionisation energies of transition metals' compounds (small oxides, carbonyls, Cp compounds and three monofluorides), ωB97M-V is off by a mean of 0.22 eV (2.9%), which passes the limit of 5% that was set beforehand, as do its trends. It had no case like this one, so this counts as unchecked.", "On 36 measured adiabatic electron affinities of transition metals' compounds (mostly oxides and carbonyls, with only two halides), ωB97M-V is off by a mean of 0.20 eV (9.8%), which passes the limit of 12% that was set beforehand, as do its trends. It had no case like this one, so this counts as unchecked.", "On 14 measured vertical detachment energies (two thirds of them of metal halides' closed-shell anions), ωB97M-V is off by a mean of 0.13 eV (2.7%), but that is too few to judge. It gave no value for 1 more. Its mean signed error is -2.0%, and its largest is 0.22 eV. Its differences between related molecules are 17% off, and 5 of the 5 that are clearly not zero have the right sign. The other methods' mean errors are PBE0-D3(BJ) 11.1% on 14, r²SCAN-D4 15.0% on 14, B2GP-PLYP-D3(BJ) 5.4% on 14, CCSD(T) 1.2% on 14.", "On 16 measured thresholds of dissociative ionisation (of halomethanes, three hydrides and three carbonyls), ωB97M-V is off by a mean of 0.25 eV (2.1%), which passes the limit of 3% that was set beforehand, as do its trends. It had no case like this one, so this counts as unchecked.", "Vertical affinities and the other thresholds have no check of their own."], "check_of_the_search": "120 of these molecules, of up to 25 atoms, were drawn at random and calculated again from other starts, with twice the search. Of 63 main-group ones, 59 kept their ionisation energies and adiabatic affinity within 0.05 eV (about 0.5% of an ionisation energy), and in 1 a value changed by over 0.2 eV or only one search found the ion. Of 57 with a transition metal, 54 kept their ionisation energies and adiabatic affinity within 0.05 eV (about 0.5% of an ionisation energy), and in none a value changed by over 0.2 eV or only one search found the ion.", "check_in_a_second_code": "Psi4 1.11 repeated ωB97M-V's single points for 56 small molecules drawn at random, from its own first guess and with no search for the electronic state. Of 99 adiabatic ionisation energies and affinities, 88 agree within 0.02 eV (about 0.2% of an ionisation energy, or 1% of an affinity), and 9 differ by over 0.1 eV. In 8 of those Psi4's total energies are the higher, as they would be if it stopped in a higher state. The median difference is 0.3 meV. ", "doubts": ["ωB97X-D3(BJ)'s bonds from iodine to heavy atoms are often 1 to 2% shorter than PBE0-D3(BJ)'s, and probably too short and stiff. We estimate that this lowers every method's vertical affinity and detachment energy by about 0.05 eV for each iodine, and by up to 0.3 eV (10 to 17%) in SnI4.", "Some of these results are doubtful; see the notes after them."], "ionisation": {"vertical_ionisation_energy": {"eV": {"ωB97M-V": 8.54, "PBE0-D3(BJ)": 8.13, "r²SCAN-D4": 7.88, "B2GP-PLYP-D3(BJ)": 7.95, "CCSD(T)": 8.14}, "agreement": "They agree on its sign, and span 0.66 eV (8% of ωB97M-V's).", "of_which_eV": {"spin–orbit": -0.07}}, "adiabatic_ionisation_energy": {"eV": {"ωB97M-V": 8.59, "PBE0-D3(BJ)": 8.2, "r²SCAN-D4": 7.99, "B2GP-PLYP-D3(BJ)": 7.98, "CCSD(T)": 8.25}, "agreement": "They agree on its sign, and span 0.61 eV (7% of ωB97M-V's).", "of_which_eV": {"zero-point": 0.01, "spin–orbit": -0.05}}, "the_ion's_relaxation_from_the_neutral's_structure_in_ωB97M-V_eV": 0.03, "the_orbital_that_is_emptied_in_ωB97M-V": {"percent_on": {"Ru 4d": 52, "I 5p": 47}, "rms_radius_Å": 2.1, "without_that_electron_it_is_a": "doublet"}}, "attachment": {"vertical_electron_affinity": {"eV": {"ωB97M-V": 3.28, "PBE0-D3(BJ)": 3.04, "r²SCAN-D4": 2.86, "B2GP-PLYP-D3(BJ)": 2.62, "CCSD(T)": 2.99}, "agreement": "They agree on its sign, and span 0.66 eV (20% of ωB97M-V's).", "of_which_eV": {"spin–orbit": 0.14}}, "adiabatic_electron_affinity": {"eV": {"ωB97M-V": 3.84, "PBE0-D3(BJ)": 3.7, "r²SCAN-D4": 3.59, "B2GP-PLYP-D3(BJ)": 3.02, "CCSD(T)": 3.68}, "agreement": "They agree on its sign, and span 0.82 eV (21% of ωB97M-V's).", "of_which_eV": {"zero-point": 0.02, "spin–orbit": -0.02}}, "anion's_vertical_detachment_energy": {"eV": {"ωB97M-V": 4.42, "PBE0-D3(BJ)": 4.02, "r²SCAN-D4": 3.74, "B2GP-PLYP-D3(BJ)": 4.01, "CCSD(T)": 4.08}, "agreement": "They agree on its sign, and span 0.68 eV (15% of ωB97M-V's).", "of_which_eV": {"spin–orbit": -0.28}}, "the_ion's_relaxation_from_the_neutral's_structure_in_ωB97M-V_eV": -0.7, "the_extra_electron's_orbital_in_the_relaxed_anion_in_ωB97M-V": {"percent_on": {"I 5p": 68, "Ru 4d": 29}, "rms_radius_Å": 2.5, "without_that_electron_it_is_a": "quintet"}}, "breaking": {"a_threshold_is": "The least energy that an electron has to bring, for two parts at rest in their lowest forms. An ion can appear later than that, since no barrier or rate of breaking is calculated, and attachment happens only at the molecule's resonances, which aren't calculated either. A negative threshold means that the step gives out energy. To break a bond into neutrals or an ion pair, an electron usually has to excite the molecule first, which can take several eV more than the energy given. Only the breaks that are listed were calculated, and another, such as one within a ligand or the loss of H2 or HX, may need less.", "breaks": [{"parts": [{"species": "RuI3", "name": "ruthenium triiodide", "spins": {"RuI3": "quartet", "RuI3⁺": "quintet", "RuI3⁻": "quintet"}, "in_ωB97M-V_eV": {"adiabatic ionisation energy": 8.71, "adiabatic electron affinity": 3.98}}, {"species": "I", "name": "iodine atom", "spins": {"I": "doublet", "I⁺": "triplet", "I⁻": "singlet"}, "in_ωB97M-V_eV": {"adiabatic ionisation energy": 10.32, "adiabatic electron affinity": 2.92}}], "thresholds": [{"bond dissociation energy at 0 K": "RuI4 → RuI3 + I", "eV": {"ωB97M-V": 1.49, "PBE0-D3(BJ)": 1.74, "r²SCAN-D4": 1.85, "B2GP-PLYP-D3(BJ)": 2.4, "CCSD(T)": 1.73}, "agreement": "They agree on its sign, and span 0.91 eV (61% of ωB97M-V's).", "of_which_eV": {"zero-point": -0.03, "spin–orbit": -0.32}}, {"dissociative ionisation": "e⁻ + RuI4 → RuI3⁺ + I + 2 e⁻", "eV": {"ωB97M-V": 10.19, "PBE0-D3(BJ)": 10.09, "r²SCAN-D4": 10.04, "B2GP-PLYP-D3(BJ)": 10.5, "CCSD(T)": 10.14}, "agreement": "They agree on its sign, and span 0.46 eV (5% of ωB97M-V's).", "of_which_eV": {"zero-point": -0.02, "spin–orbit": -0.42}, "dissociation_energy_of_RuI4⁺_into_these_in_ωB97M-V_eV": 1.6}, {"dissociative ionisation": "e⁻ + RuI4 → RuI3 + I⁺ + 2 e⁻", "eV": {"ωB97M-V": 11.81, "PBE0-D3(BJ)": 12.11, "r²SCAN-D4": 12.24, "B2GP-PLYP-D3(BJ)": 12.67, "CCSD(T)": 11.98}, "agreement": "They agree on its sign, and span 0.86 eV (7% of ωB97M-V's).", "of_which_eV": {"zero-point": -0.03, "spin–orbit": -0.53}, "dissociation_energy_of_RuI4⁺_into_these_in_ωB97M-V_eV": 3.22}, {"dissociative attachment": "e⁻ + RuI4 → RuI3⁻ + I", "eV": {"ωB97M-V": -2.49, "PBE0-D3(BJ)": -1.9, "r²SCAN-D4": -1.59, "B2GP-PLYP-D3(BJ)": -1.16, "CCSD(T)": -2.03}, "agreement": "They agree on its sign, and span 1.33 eV (53% of ωB97M-V's).", "of_which_eV": {"zero-point": -0.04, "spin–orbit": -0.25}, "dissociation_energy_of_RuI4⁻_into_these_in_ωB97M-V_eV": 1.35}, {"dissociative attachment": "e⁻ + RuI4 → RuI3 + I⁻", "eV": {"ωB97M-V": -1.44, "PBE0-D3(BJ)": -1.22, "r²SCAN-D4": -1.15, "B2GP-PLYP-D3(BJ)": -0.51, "CCSD(T)": -1.21}, "agreement": "They agree on its sign, and span 0.93 eV (65% of ωB97M-V's).", "of_which_eV": {"zero-point": -0.03, "spin–orbit": -0.01}, "dissociation_energy_of_RuI4⁻_into_these_in_ωB97M-V_eV": 2.4}, {"ion pair": "e⁻ + RuI4 → RuI3⁺ + I⁻ + e⁻", "eV": {"ωB97M-V": 7.27, "PBE0-D3(BJ)": 7.12, "r²SCAN-D4": 7.03, "B2GP-PLYP-D3(BJ)": 7.59, "CCSD(T)": 7.2}, "agreement": "They agree on its sign, and span 0.56 eV (8% of ωB97M-V's).", "of_which_eV": {"zero-point": -0.02, "spin–orbit": -0.12}}]}], "notes": ["In ωB97M-V the lowest dissociative ionisation here is e⁻ + RuI4 → RuI3⁺ + I + 2 e⁻, at 10.19 eV. It's the lowest in the other methods too.", "In ωB97M-V the lowest dissociative attachment here is e⁻ + RuI4 → RuI3⁻ + I, at -2.49 eV. It's the lowest in the other methods too."]}, "structures": [{"species": "RuI4", "spin": "singlet", "spins_relaxed": ["singlet", "triplet", "quintet"], "electronic_energies_of_other_low_spins_over_this_one_eV": {"triplet": {"ωB97M-V": 0.32, "PBE0-D3(BJ)": 0.25, "r²SCAN-D4": 0.28, "B2GP-PLYP-D3(BJ)": 0.62}, "quintet": {"ωB97M-V": 0.43, "PBE0-D3(BJ)": 0.23, "r²SCAN-D4": 0.18, "B2GP-PLYP-D3(BJ)": 0.67}}, "in_ωB97X-D3(BJ)": {"parts": [{"part": "Ru", "count": 1, "Hirshfeld_charge_e": 0.22}, {"part": "I", "count": 4, "distances_Å": {"Ru–I": 2.456}, "Hirshfeld_charge_e": -0.06}], "angles_degrees": {"I–Ru–I": [109, 110]}, "zero_point_energy_eV": 0.081, "harmonic_wavenumbers_cm⁻¹": "46 46 47 47 48 191 293 293 293", "atoms_Å": "Ru 0.000 0.000 0.000; I 0.586 -2.382 0.132; I 0.101 0.739 -2.340; I 1.587 1.309 1.342; I -2.275 0.334 0.865"}}, {"species": "RuI4⁺", "spin": "doublet", "⟨S²⟩_in_ωB97M-V": 0.77, "spins_relaxed": ["doublet", "quartet"], "electronic_energies_of_other_low_spins_over_this_one_eV": {"quartet": {"ωB97M-V": 0.32, "PBE0-D3(BJ)": 0.23, "r²SCAN-D4": 0.21, "B2GP-PLYP-D3(BJ)": 0.55}}, "starts_relaxed": {"by the learned potential": 40, "by DFT": 17}, "in_ωB97X-D3(BJ)": {"parts": [{"part": "Ru", "count": 1, "Hirshfeld_charge_e": 0.29, "Hirshfeld_spin": 0.58}, {"part": "I", "count": 4, "distances_Å": {"Ru–I": 2.419}, "Hirshfeld_charge_e": 0.18, "Hirshfeld_spin": 0.1}], "angles_degrees": {"I–Ru–I": [109, 110]}, "zero_point_energy_eV": 0.087, "harmonic_wavenumbers_cm⁻¹": "46 46 52 58 64 206 302 302 321", "atoms_Å": "Ru 0.000 0.000 0.000; I 0.579 -2.343 0.162; I 0.079 0.688 -2.318; I 1.571 1.314 1.288; I -2.231 0.344 0.869"}}, {"species": "RuI4⁻", "spin": "sextet", "⟨S²⟩_in_ωB97M-V": 8.77, "spins_relaxed": ["doublet", "quartet", "sextet"], "electronic_energies_of_other_low_spins_over_this_one_eV": {"quartet": {"ωB97M-V": 0.02, "PBE0-D3(BJ)": 0.14, "r²SCAN-D4": 0.28, "B2GP-PLYP-D3(BJ)": 0.1}, "doublet": {"ωB97M-V": 0.05, "PBE0-D3(BJ)": 0.23, "r²SCAN-D4": 0.35, "B2GP-PLYP-D3(BJ)": -0.02}}, "starts_relaxed": {"by the learned potential": 60, "by DFT": 24}, "in_ωB97X-D3(BJ)": {"parts": [{"part": "Ru", "count": 1, "Hirshfeld_charge_e": 0.3, "Hirshfeld_spin": 3.4}, {"part": "I", "count": 4, "distances_Å": {"Ru–I": 2.612}, "Hirshfeld_charge_e": -0.32, "Hirshfeld_spin": 0.4}], "angles_degrees": {"I–Ru–I": [109, 110]}, "zero_point_energy_eV": 0.064, "harmonic_wavenumbers_cm⁻¹": "40 40 50 51 51 152 216 216 217", "atoms_Å": "Ru 0.000 0.000 0.000; I 0.648 -2.520 0.227; I 0.000 0.670 -2.525; I 1.733 1.469 1.290; I -2.385 0.373 0.999"}}], "notes_on_the_results": {"doubts": ["ωB97M-V is 0.47 eV from CCSD(T) for e⁻ + RuI4 → RuI3⁻ + I (and over 0.35 eV for the vertical ionisation energy), so the main value is unsure.", "CCSD(T) is unsure, since its triples move it by 0.92 eV for e⁻ + RuI4 → RuI3⁻ + I.", "The double hybrid lies 0.64 eV outside the other functionals' range for e⁻ + RuI4 → RuI3 + I⁻. Either side may be wrong, as where one determinant describes a species badly.", "The spin–orbit shift, which is only rough for a transition metal's ions, is 0.53 eV for e⁻ + RuI4 → RuI3 + I⁺ + 2 e⁻ (and over 0.3 eV for 2 more thresholds).", "The quartet of RuI4⁻ lies too close to its sextet to be sure of its spin.", "The methods disagree on the spin of RuI4⁻: the doublet is lower in B2GP-PLYP-D3(BJ), by up to 0.02 eV. The relaxed RuI4⁻ is taken as the sextet in every method.", "The methods disagree on the spin of RuI3⁺: the triplet is lower in ωB97M-V, by up to 0.07 eV. The relaxed RuI3⁺ is taken as the quintet in every method.", "In the reference determinant of B2GP-PLYP-D3(BJ), RuI4⁻ at the neutral's structure is a mixture of spins (⟨S²⟩ is 1.00, against 0.75 for a pure doublet), which makes B2GP-PLYP-D3(BJ) less sure."]}, "run_times": ["ωB97X-D3(BJ) relaxations of a neutral species, with its vibrations, and its single points in four functionals and with spin–orbit coupling, and its ions at that structure, its Hartree–Fock orbitals and its dipole in small fields, in PySCF, 2 runs (4 to 5 atoms): 2,068 to 2,217 s each on 8 vCPUs (AMD EPYC, Intel Xeon).", "CCSD(T) in a quadruple-zeta basis, in PySCF, 12 runs (4 to 5 atoms): 432 to 5,624 s each on 16 vCPUs (AMD EPYC, Intel Xeon).", "search over the ions' shapes, conformers and spins, with the learned potential OrbMol-v2, 2 runs (4 to 5 atoms): 23 to 31 s each on 4 vCPUs (Intel Xeon).", "ωB97X-D3(BJ) relaxations of a cation, with its vibrations, and its single points in four functionals and with spin–orbit coupling, in PySCF, 2 runs (4 to 5 atoms): 2,611 to 3,275 s each on 8 vCPUs (AMD EPYC).", "ωB97X-D3(BJ) relaxations of an anion, with its vibrations, and its single points in four functionals and with spin–orbit coupling, in PySCF, 2 runs (4 to 5 atoms): 2,207 to 4,263 s each on 8 vCPUs (AMD EPYC).", "ωB97X-D3(BJ) relaxations of a cation, with a single point in ωB97M-V, in PySCF (4 atoms): 106 s on 4 vCPUs (AMD EPYC).", "ωB97X-D3(BJ) relaxations of a neutral species, with its vibrations, and its single points in four functionals and with spin–orbit coupling, and its ions at that structure, its Hartree–Fock orbitals and its dipole in small fields, in PySCF (1 atoms): 43 s on 4 vCPUs (AMD EPYC).", "CCSD(T) in a quadruple-zeta basis, in PySCF, 3 runs (1 atoms): 11 to 45 s each on 4 vCPUs (AMD EPYC).", "ωB97X-D3(BJ) relaxations of a cation, with its vibrations, and its single points in four functionals and with spin–orbit coupling, in PySCF (1 atoms): 61 s on 4 vCPUs (AMD EPYC).", "ωB97X-D3(BJ) relaxations of an anion, with its vibrations, and its single points in four functionals and with spin–orbit coupling, in PySCF (1 atoms): 39 s on 4 vCPUs (AMD EPYC)."]}